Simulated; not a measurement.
{"formula": "Ba2Cu2P2Te2O13", "space_group": "C2/c", "property": "vacancy", "of": {"defect": "O vacancy", "site": ["O", "8f", 0.1413, 0.1878, 0.9297], "charge": 0}, "method": {"name": "r²SCAN supercell, relaxed in a fixed cell", "program": "dft", "known_error": "In 25 pure metals the vacancy's energy was 0.3 eV from the measured one on average and up to 1.1 eV off, and O's in twelve oxides 0.8 eV and up to 1.9; no alloy or metallic compound was checked, and of magnetic compounds only two oxides, whose O vacancies were 0.3 and 0.9 eV too high."}, "notes": ["It is in a ferrimagnetic supercell of 126 atoms that repeats every 11.8 Å.", "In the compound the chemical potential of O is at most its element's, and wherever it is lower, the vacancy costs less by as much.", "Only the neutral defect was calculated, though in a crystal with a gap a charged one may cost less.", "An element's sites are numbered in the order in which the structure lists them.", "The values leave out spin–orbit coupling.", "The remaining notes are on the crystal's structure and ground state.", "r²SCAN can choose the wrong magnetic order, or give one to a crystal that really has none."], "caution": "The crystal's structure or ground state is in some doubt; see the notes after the results.", "values": {"formation_energy_with_its_atom_put_in_its_element_eV": 2.82, "the_same_with_no_atom_moved_eV": 3.09, "element_as": "O₂ molecules", "change_of_net_moment_muB": 0.0}, "structure": {"cell": {"a": 17.657, "b": 7.375, "c": 9.192, "beta": 99.95}, "sites": [["Ba", "8f", 0.1439, 0.1304, 0.6069], ["Cu", "4c", 0.25, 0.25, 0], ["Cu", "4e", 0, 0.1923, 0.25], ["P", "8f", 0.1637, 0.3325, 0.2676], ["Te", "8f", 0.0587, 0.3459, 0.9293], ["O", "4e", 0, 0.7821, 0.25], ["O", "8f", 0.0001, 0.2074, 0.46], ["O", "8f", 0.1109, 0.1679, 0.2879], ["O", "8f", 0.1155, 0.4705, 0.1627], ["O", "8f", 0.1413, 0.1878, 0.9297], ["O", "8f", 0.1962, 0.4131, 0.4177], ["O", "8f", 0.2316, 0.2573, 0.1993]], "relaxed_in": "r²SCAN", "starting_structure": "a measured one from the Crystallography Open Database"}, "ground_state": {"method": "r²SCAN", "program": "dft", "energy_above_hull_meV_per_atom": 0, "magnetic_order": "ferrimagnetic"}, "notes_on_the_results": {"notes": ["Of the sites that DFT relaxed, the cheapest is O5.", "Relaxing moves the nearest atoms: 1 Te by 0.12 Å inwards; 1 Cu by 0.04 Å inwards.", "The crystal's gap in r²SCAN is 1.68 eV, and the vacancy leaves 2.0 electrons in it, about 0.5 eV above the valence band. Its empty levels lie down to about 0.2 eV under the conduction band.", "A learned potential (PET-OMat) gave DFT its first guesses, and found no other low minimum by pushing the atoms around this vacancy. Also relaxed: O2, 0.05 eV higher (its largest move is O's 0.27 Å and its highest filled level lies about 0.6 eV above the valence band); O1 from a pushed guess, 0.50 eV higher (its largest move is O's 0.51 Å, its shortest new contact is O–Te at 2.63 Å and its highest filled level lies about 0.9 eV above the valence band); O1 from the undistorted crystal, 0.56 eV higher (its largest move is O's 0.24 Å and its highest filled level lies about 0.5 eV above the valence band); O1 from its first guess, 0.83 eV higher; O3, 1.49 eV higher. Further sites were relaxed only with that potential, which puts O7, O6 and O4 higher, though it can misrank them.", "The remaining notes are on the crystal's structure and ground state.", "Its opposed Cu moments are equal, as in an antiferromagnet, and it counts as ferrimagnetic only because no symmetry relates their sites.", "Without a U, the gap in r²SCAN of a compound with moments on an open d shell can be several times too narrow."]}, "run_times": {"this_property": ["The learned potential PET-OMat, relaxations of a supercell with a vacancy (125 atoms, 7 defect positions): 3.7 min on 16 vCPUs (Intel Xeon).", "r²SCAN relaxation in a fixed cell, 8 runs (4 k-points, spin-polarised): from 3.1 min (125 atoms, 9 steps) to 5.2 min (126 atoms, 7 steps) on 16 vCPUs (Intel Xeon), summing to 33 min.", "r²SCAN single point, 9 runs (spin-polarised): from 45 s (42 atoms, 12 k-points) to 5.1 min (125 atoms, 12 k-points) on 16 vCPUs (Intel Xeon), summing to 22 min.", "Together these used 15 vCPU-hours.", "Its runs, timed or not, include those on the perfect crystal, but not any shared ones behind its element's energy."]}}